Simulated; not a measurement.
{"formula": "K3SrPu2O9", "space_group": "Cm", "property": "magnetic ground state among collinear orders", "method": {"name": "r²SCAN", "program": "dft", "known_error": "On compounds of Ce, Yb and the actinides in our tests, it told rightly whether a magnet has a net moment or is an antiferromagnet in 29 of 41, and gave moments to 30 of 43 that have no magnetic order."}, "notes": ["The moments are spins alone, and a site's is that within a sphere whose radius is about 0.4 of its atom's shortest bond.", "A label such as Pu1 counts that element's sites, in the structure's order.", "The values with spin–orbit coupling rest on a further run, with no atom moved and the spins started along c. All the others leave it out. A small change in an actinide's spin doesn't show that the coupling matters little.", "A partly filled 5f shell has several states in r²SCAN, and a calculation can end in one that is up to 0.1 eV per atom above the lowest, with another gap and another ranking of the magnetic orders. An order of the 5f electrons can distort a crystal far more here than it really does: in our tests it strained a cubic one by 3.5%.", "The moments on plutonium are the spins alone, without the orbital moment, which opposes the spin and is usually as large or larger. The real moments on plutonium, and their order, may be quite different, or they may vanish.", "The fillings of the 5f orbitals in these states weren't compared, so some of the difference between them may not be a coupling of the spins.", "r²SCAN puts the filled 5f levels of plutonium too high and the empty ones too low, so the real gap may be much wider than r²SCAN's, as it was by 1.5 to 2 eV in our tests of three dioxides.", "With spin–orbit coupling a gap in r²SCAN is usually too narrow, so it needn't be nearer the real one than the gap without."], "caution": "Some of these results are doubtful; see the notes after them.", "structure": {"cell": {"a": 10.622, "b": 6.103, "c": 7.528, "beta": 90.05}, "sites": [["K", "2a", 0, 0, 0], ["K", "2a", 0.331, 0, 0.6551], ["K", "2a", 0.664, 0, 0.3221], ["Sr", "2a", 0.3327, 0, 0.1594], ["Pu", "2a", 0.0005, 0, 0.5003], ["Pu", "2a", 0.665, 0, 0.8155], ["O", "2a", 0.1636, 0, 0.3666], ["O", "2a", 0.5294, 0, 0.9819], ["O", "2a", 0.8049, 0, 0.643], ["O", "4b", 0.0692, 0.2507, 0.6715], ["O", "4b", 0.2511, 0.2734, 0.9542], ["O", "4b", 0.4346, 0.2735, 0.3451]], "relaxed_in": "r²SCAN", "starting_structure": "a calculated one from the Alexandria database"}, "values": {"magnetic_order": "ferrimagnetic", "kind_of_order_is_decided_in_this_method": false, "net_moment_μB_per_formula_unit": 1.0, "magnetisation_T": 0.048, "site_moments_μB": {"Pu1": 1.99, "Pu2": -1.13, "O6": -0.12, "O5": 0.08, "O1": -0.04, "O2": 0.06}, "with_spin_orbit": {"sizes_of_spin_moments_μB": {"Pu": {"from": 1.04, "to": 1.79}}, "net_spin_moment_μB_per_formula_unit": 0.9}, "without_it_on_the_same_k_points": {"sizes_of_spin_moments_μB": {"Pu": {"from": 1.13, "to": 1.99}}, "net_spin_moment_μB_per_formula_unit": 1.0}, "list_of_orders_from_another_structure_or_filling": [{"order": "the ground state's order (spins opposed in all of the Pu1–Pu2 pairs at 4.24 Å, all at 4.28 Å and all at 6.24 Å)", "energy_meV_per_magnetic_atom": -22}, {"order": "spins opposed in all of the Pu1–Pu2 pairs at 4.24 Å, all at 4.28 Å and none at 6.24 Å", "energy_meV_per_magnetic_atom": -21}, {"order": "spins opposed in all of the Pu1–Pu2 pairs at 4.24 Å, none at 4.28 Å and none at 6.24 Å", "energy_meV_per_magnetic_atom": -21}, {"order": "spins opposed in all of the Pu1–Pu2 pairs at 4.24 Å, none at 4.28 Å and all at 6.24 Å", "energy_meV_per_magnetic_atom": -20}, {"order": "parallel spins", "energy_meV_per_magnetic_atom": 0}]}, "ground_state": {"method": "r²SCAN", "program": "dft", "energy_above_hull_meV_per_atom": 40}, "notes_on_the_results": {"notes": ["By their coarse meshes of k-points, the list's energies can be several meV off.", "The runs in the list of orders had another structure, spin state or filling of the orbitals than the ground state, so their energies don't measure the coupling of its spins.", "The crystal's relaxation began in space group P-3m1 with 15 atoms in the primitive cell, and didn't keep that symmetry.", "The magnetic order is undecided, since the lowest states are too close to rank with confidence. One of them has opposed spins and no net moment, and the values are for another. Spins are opposed in all of the Pu1–Pu2 pairs at 4.24 Å and in all at 4.28 Å. The pairs that O bridges at over 140° are Pu–O–Pu at 4.24 Å (170°) and 4.28 Å (166°), all opposed.", "This is the lowest state found from 20 collinear starts. The list's distances and energies, per Pu, are from rougher runs with fewer k-points, on one structure close to the final one. With the two compared states relaxed and with the full k-points, this state lies 22 meV per Pu below parallel spins. The list leaves out further states, from −0.5 up.", "The starting structure's symmetry leaves electrons in a partly filled degenerate level, so strains that split it were tried too, and led to this state.", "Parallel spins gain 105 meV per Pu on leaving the crystal's symmetry, under which the electrons share a degenerate level's orbitals equally. That comes from filling some of those orbitals rather than others, together with the distortion, and mostly from the filling if the atoms hardly move. The comparison of the orders allows for it.", "Spin–orbit coupling, which the search of orders leaves out, splits an f shell's levels by itself, so the real crystal may gain nothing by distorting."]}}